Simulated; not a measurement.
{"defect": "a vacancy of O", "passivant": "F", "place": "1.2 Å into the amorphous Al₂O₃ from interface 1, bixbyite In₂O₃(001) under amorphous Al₂O₃", "stack": "amorphous Al₂O₃ on bixbyite In₂O₃(001)", "series": ["the passivants of one O vacancy (at O193, a vacancy of O) in a stack of amorphous Al₂O₃ on bixbyite In₂O₃(001), by the passivant", "F at the O vacancy of amorphous Al₂O₃ in a stack of amorphous Al₂O₃ on bixbyite In₂O₃(001), by its depth at interface 1, bixbyite In₂O₃(001) under amorphous Al₂O₃"], "model": "The clean cell has 230 atoms and is 10.2 × 10.2 Å in the plane. It repeats 15 Å of bixbyite In₂O₃ and 12 Å of amorphous Al₂O₃, with no vacuum. The periodic stack has 15 Å of bixbyite In₂O₃(001), at its own lattice, and 12 Å of amorphous Al₂O₃, with two abrupt interfaces and no hydrogen. The glass was melted and quenched between the crystal's faces, with springs to keep the crystal whole, on the learned potential NEP89, and then annealed on the learned potential PET-MAD, while a restraint kept the layers from polarising along the normal. This one was chosen from 8 that r²SCAN relaxed, by their energies, gaps, built-in fields and odd coordinations. r²SCAN aged it by keeping whichever of 140 local disturbances lowered it, and relaxed its atoms and its period. It is one model of many possible local structures. The disorder of so small a cell leaves a built-in field of about 0.5 V/nm in the film, in HSE06, which shifts its levels with depth.", "method": "Plane-wave PAW DFT in our DFT code, with waves that fade out about a cutoff of 510 eV and end at 561, the one k-point (¼, ¼, ¼) and 0.01 eV of Gaussian smearing. The meta-GGA r²SCAN and the screened hybrid HSE06 each relaxed all the atoms, at a fixed lattice. The learned potential PET-MAD, which knows no charge, relaxed 48 starts of the bare defect and 44 with the passivant, and proposed their forms. Rough neutral single points, and then the relaxed states' orbitals, suggested which charges could be stable with the Fermi level between about -0.2 and 4.2 eV on HSE06's scale below. No charge past ±4 was tried, nor past ±2 in a cell that differs from the clean one only by an O atom or an added H. r²SCAN relaxed the likeliest forms, and any that were built by rule, with the charge +2, +1 or 0 when bare and +1 or 0 with the passivant. In each charge that the bare defect or the passivated one held, it also relaxed any new form among the lowest two that another learned potential found from those forms and 32 or more distortions. For the bare and the passivated defect that search had two rounds, whose starts and forms are counted together, repeats included. The second had more and other distortions, and handed up to twice as many forms to r²SCAN. HSE06 relaxed the lowest of them, and further starts. Each charge's lowest state was then solved again with a free spin and a search for lower electronic states. A charge counts only if it stays at the defect, and its periodic images are removed by this study's own solution of Komsa and Pasquarello's model for layered dielectrics. The single points are only of the charges that HSE06 holds. So small a cell can't show a shallow level. A layer's band edges are calculated apart, in the same functional on a k-mesh, and lined up by the potential at its inner atoms. They are the bulk material's, and lack a thin layer's confinement, though a monolayer's are those of the lone sheet. A crystal's have r²SCAN's shift from spin–orbit coupling, which nothing else has, and a glass's lie in the tails of its bands. No energy has vibrations or temperature.", "known_errors": "Against 10 measured activation energies of H₂'s reaction with dangling bonds and of the H's loss, with zero-point terms, HSE06 was 0.35 eV off on average (16% of their size). That missed our marks, but beat predicting no change between like cases. The others' mean misses were: HISS 0.36 eV (17%), r²SCAN 0.39 eV (18%). At the Si and Ge of a channel, its barriers counted from H₂ in the gas were on average 0.33 eV too low (21%), and its energies to free an H atom 0.48 eV too high (18%). Some of the measured barriers count from H₂ dissolved in the oxide, which could move that first error by 0.1 eV (6%) either way. Those are all in Si, SiGe, SiC or SiO₂, and no other material's, passivant's or step's energy was checked. r²SCAN's anharmonic X–H stretches were on average 2.6% from 12 measured ones, some of them on free surfaces. That failed our check, as it did no better between like cases than predicting no change. Against 10 measured levels of dangling bonds at Si and SiC under SiO₂, HSE06 was 0.58 eV off on average (28% of the gap). That failed our check, as it did no better between like cases than predicting no change. On Si its +1/0 levels were on average 0.31 eV too low (28%), and its 0/−1 levels 0.13 eV too high (12%). On SiC those of a C adatom over a second-layer C, which may not be the measured centre, were 2.01 eV too high (62%). Against 46 measured levels of main-group defects in bulk crystals, placed in the middle of such stacks' channels, HSE06 gave a value for 43, and was 0.13 eV off on average (7% of the gap). That missed our marks, but beat predicting no change between like cases. Against 24 measured levels of transition metals placed likewise, HSE06 was 0.18 eV off on average (13% of the gap). That passed our check. Against 9 measured levels in insulators, which are less surely assigned, HSE06 gave a value for 7, and was 0.54 eV off on average (8% of the insulator's calculated gap), mostly too low. That missed our marks, but beat predicting no change between like cases. Against 36 measured valence offsets at insulators, HSE06 was 0.73 eV off on average (36% of their size), mostly too low. That missed our marks, but beat predicting no change between like cases. HSE06's isotropic hyperfine couplings were a median of 22% from 9 measured ones. That missed our marks, but beat predicting no change between like cases. A 4×4 k-mesh moved r²SCAN's formation energies of seven defects by up to 0.03 eV (about 1%) in a stack on Si that is 12 Å wide, and a Si vacancy's by 0.18 eV (about 5%) in one of 11 Å. The search for forms had one round unless the method says two, and it can miss a lower one, above all in a glass. After one round, a harder search put some charge over 0.1 eV lower in r²SCAN in 18 of 70 random defects, by 0.55 eV on average (19% of those formation energies) and up to 1.3. After two, a third round did so in 8 of 50 others, by 0.47 eV on average (23% of those formation energies) and up to 1.0. A state with fewer than two unpaired electrons had our DFT code's light search for lower electronic states, and its standard one lowered none of 180 such states. In 139 defects, VASP's r²SCAN levels on the same structures differed by 0.02 eV on average (0.8% of the first layer's HSE06 gap). In 73 cases drawn at random, a wider search from another seed found a passivated form over 0.1 eV lower in r²SCAN for 21, by up to 3.44 eV (74% of its binding energy). In 69 cases, VASP's r²SCAN binding energy on the same structures differed by 0.03 eV on average (0.5%).", "notes": ["The lone interstitial: In HSE06's charge −1 it brings the new bonds In3–O212, Al128–F231, Al133–O230, Al139–O204, Al155–O221 and Al164–F231. Charge +1 is lower in part of the gap, with holes in a new bond between two of the stack's anions beside the F.", "Bare: No vacancy was annealed. An ionic glass can close up around an ionised one, so charge +2 may reach lower forms, which would raise its levels. In two bulk cells of amorphous IGZO, anneals gained 0.5 to 0.9 eV, though much of that may have been the glass's own ageing.", "Bare: None of the other charges that were tried gave HSE06 a deep level in that range. This cell can't show a shallow level.", "Bare: The defect may have further levels in its own layer's wider gap, since a charge whose orbital lies in the bands of bixbyite In₂O₃ can't be kept on it here.", "With the passivant: Other charges were tried only in r²SCAN, which gave none that HSE06 took up. This cell can't show a shallow level.", "With the passivant: The defect may have further levels in its own layer's wider gap, since a charge whose orbital lies in the bands of bixbyite In₂O₃ can't be kept on it here."], "conventions": "Edges, levels and orbitals count from each functional's own valence edge of bixbyite In₂O₃, where that layer comes nearest to the bare defect, though a lone interstitial inside that layer counts from the edge at its own place. A built-in field makes that edge vary with depth, which moves any energy that changes the charge. A binding energy is what it takes to remove the passivant, and a reaction energy is negative where passivation gives energy off. An energy at an edge or at mid-gap has the Fermi level there in bixbyite In₂O₃, and each defect in its lowest held charge. Atoms keep their numbers in the clean stack, added ones follow those, and z runs across the layers. Each near atom is at its periodic image nearest the defect, so a bond may cross the cell's edge. An IAO charge is an atom's charge in our DFT code's intrinsic atomic orbitals.", "band_edges_eV": {"HSE06": {"bixbyite In₂O₃": {"valence": 0.0, "conduction": 2.6}, "amorphous Al₂O₃": {"valence": -0.12, "conduction": 5.31}}, "HISS": {"bixbyite In₂O₃": {"valence": 0.0, "conduction": 3.55}, "amorphous Al₂O₃": {"valence": -0.2, "conduction": 6.3}}, "TASK": {"bixbyite In₂O₃": {"valence": 0.0, "conduction": 2.67}, "amorphous Al₂O₃": {"valence": -0.07, "conduction": 6.04}}, "r²SCAN": {"bixbyite In₂O₃": {"valence": 0.0, "conduction": 1.67}, "amorphous Al₂O₃": {"valence": 0.0, "conduction": 4.37}}, "G₀W₀ from HSE06, in the bulk crystal, on HSE06's scale, with no like correction to the defect's levels": {"known_error": "G₀W₀'s edges aren't shown to be better than the hybrids'. It has no vertex terms or vibrations, its gap of Si is 1.41 eV, or 26% over the 1.12 measured at room temperature, and a start from r²SCAN made seven crystals' gaps 6 to 15% narrower.", "bixbyite In₂O₃": {"valence": -0.86, "conduction": 2.54}}}, "binding_energy_eV": {"against a free F atom": {"at the valence edge": {"HSE06": 2.87, "HISS": 2.33, "r²SCAN": 4.11}, "at mid-gap": {"HSE06": 4.17, "HISS": 4.1, "r²SCAN": 4.94}, "at the conduction edge": {"HSE06": 5.47, "HISS": 5.88, "r²SCAN": 5.77}}, "against interstitial F, as found at one place 5.2 Å into the amorphous Al₂O₃": {"at the valence edge, with that as the fluoride ion": {"HSE06": 1.95, "r²SCAN": 2.03}, "at mid-gap, with that as the fluoride ion": {"HSE06": 1.95, "r²SCAN": 2.03}, "at the conduction edge, with that as the fluoride ion": {"HSE06": 1.95, "r²SCAN": 2.03}, "at the valence edge, with that in its lowest charge, which in HSE06 is +1": {"r²SCAN": 2.03}}}, "reaction_energy_at_mid-gap_eV": {"exchanging atoms with F₂ molecules": {"HSE06": -3.39, "HISS": -3.45, "r²SCAN": -4.08}, "from HF, giving off 1/2 H₂": {"r²SCAN": -1.27}}, "effect on the gap of bixbyite In₂O₃": {"bare, it has the charge +2 across the gap, as a fixed charge or an ionised donor; with the passivant, it has the charge +1 across the gap, as a fixed charge or an ionised donor": ["HSE06", "HISS", "r²SCAN"]}, "lowest_held_charges_as_the_Fermi_level_rises_through_that_gap": {"bare": {"HSE06": ["+2"], "HISS": ["+2"], "TASK": ["+2"], "r²SCAN": ["+2"]}, "passivated": {"HSE06": ["+1"], "HISS": ["+1"], "r²SCAN": ["+1"]}}, "charge_transition_levels_eV": {"bare": "No deep level was found.", "passivated": "No deep level was found."}, "agreement_of_the_functionals": {"spread_of_the_binding_energy_at_mid-gap": "0.84 eV, or 20% of HSE06's binding energy", "all_give_the_reaction_with_the_elements_one_sign": true, "all_give_one_effect_on_the_gap": true}, "bare_at_mid-gap_in_HSE06": [{"charge": "+2", "net_spin_moment_mu_B": 0, "atoms": [{"atom": "Al147", "bonds_angstrom": {"O119": 1.746, "O120": 1.763, "O114": 1.771, "O178": 1.807}, "bond_angles_degrees": [86.5, 89.1, 97.2, 116.0, 133.5, 141.2], "iao_charge": 1.37, "iao_charge_in_the_clean_stack": 1.31}, {"atom": "Al151", "bonds_angstrom": {"O115": 1.726, "O190": 1.728, "O172": 1.743, "O227": 1.792}, "bond_angles_degrees": [99.4, 102.4, 107.3, 111.3, 112.3, 122.3], "iao_charge": 1.32, "iao_charge_in_the_clean_stack": 1.31}, {"atom": "In48", "bonds_angstrom": {"O172": 2.057, "O100": 2.061, "O97": 2.105, "O114": 2.109, "O206": 2.377}, "iao_charge": 1.28, "iao_charge_in_the_clean_stack": 1.26}, {"atom": "In43", "bonds_angstrom": {"O103": 2.086, "O113": 2.127, "O219": 2.133, "O98": 2.134, "O85": 2.217}, "iao_charge": 1.27, "iao_charge_in_the_clean_stack": 1.26}, {"atom": "O114", "bonds_angstrom": {"Al147": 1.771, "Al143": 1.902, "In48": 2.109}, "bond_angles_degrees": [94.8, 104.4, 158.4], "iao_charge": -0.87, "iao_charge_in_the_clean_stack": -0.83}, {"atom": "O113", "bonds_angstrom": {"Al130": 1.751, "In43": 2.127, "In41": 2.155}, "bond_angles_degrees": [103.2, 104.9, 116.5], "iao_charge": -0.85, "iao_charge_in_the_clean_stack": -0.85}, {"atom": "Al143", "bonds_angstrom": {"O203": 1.805, "O206": 1.826, "O120": 1.831, "O114": 1.902, "O199": 1.908}, "iao_charge": 1.34, "iao_charge_in_the_clean_stack": 1.31}], "distances_across_the_defect_angstrom": {"Al151–In48": 3.27, "Al147–In48": 3.81, "Al147–Al151": 4.77}, "new_bonds_angstrom": {"Al143–O199": 1.91, "Al151–O227": 1.79}, "broken_bonds_angstrom": {"In43–O114": 3.52, "O113–Al143": 3.45}, "largest_move_of_a_host_atom_angstrom": {"within 5 Å": 1.15, "beyond": 0.46}, "included_correction_for_periodic_images_eV": 0.26}], "passivated_in_HSE06": [{"charge": "+1", "net_spin_moment_mu_B": 0, "atoms": [{"atom": "F231", "bonds_angstrom": {"Al147": 1.732}, "iao_charge": -0.54}], "new_bonds_angstrom": {"Al147–F231": 1.73, "Al151–O227": 1.83}, "largest_move_of_a_host_atom_angstrom": {"within 5 Å": 0.86, "beyond": 0.15}, "included_correction_for_periodic_images_eV": 0.06, "near_atoms_angstrom": {"F231": [0.0, 0.0, 0.0], "Al147": [-1.52, 0.74, 0.39], "O114": [-2.21, -0.04, -1.27], "In48": [-0.74, -1.43, -2.13], "O178": [-0.93, 1.38, 2.08], "O190": [2.49, -0.17, -1.16], "Al151": [2.13, -1.75, -0.56], "Al138": [0.81, 1.77, 2.18], "O120": [-2.71, -0.37, 1.16], "O119": [-1.79, 2.47, 0.02], "O188": [1.27, 2.69, 0.75], "O172": [0.88, -2.56, -1.46], "O115": [2.31, -1.76, 1.16], "O194": [0.46, 2.8, -1.56], "In45": [1.58, 1.3, -2.53], "O110": [1.63, 0.35, 2.96], "O97": [0.29, -0.15, -3.5]}}], "charges_tried_and_not_held_with_the_passivant": {"r²SCAN": {"0": "an electron lay in the stack's own empty states, wholly or in part"}}, "run_times": ["r²SCAN relaxation in our DFT code, 46 runs (229 to 231 atoms): 55 to 1,258 s each on 16 vCPUs (AMD EPYC, Intel Xeon, Intel Xeon 6975P-C, Intel Xeon Platinum 8488C).", "search of the defect's forms with the learned potential PET-MAD, 6 runs (229 to 231 atoms): 132 to 579 s each on 16 vCPUs (AMD EPYC, Intel Xeon).", "r²SCAN single point with a search for lower states in our DFT code, 7 runs (229 to 231 atoms): 100 to 168 s each on 16 vCPUs (AMD EPYC, Intel Xeon).", "r²SCAN rough single points on the proposed forms in our DFT code, 14 runs (229 to 231 atoms): 43 to 254 s each on 16 vCPUs (AMD EPYC, Intel Xeon).", "relaxations with a learned potential, and not DFT, 8 runs (229 to 231 atoms): 7 to 28 s each on one shared H100.", "HSE06 relaxation in our DFT code, 2 runs (230 atoms): 186 to 375 s each on 16 vCPUs (AMD EPYC, AMD EPYC 9755).", "HSE06 single point with a search for lower states in our DFT code, 3 runs (229 to 230 atoms): 371 to 1,310 s each on 32 vCPUs (AMD EPYC, Intel Xeon).", "HSE06 relaxation in our DFT code, 6 runs (229 to 231 atoms): 12 to 23 s each on one H200.", "HISS single point with a search for lower states in our DFT code, 3 runs (229 to 230 atoms): 462 to 1,307 s each on 32 vCPUs (AMD EPYC, Intel Xeon).", "TASK single point with a search for lower states in our DFT code, 2 runs (229 to 230 atoms): 94 to 128 s each on 16 vCPUs (AMD EPYC).", "HSE06 single point with a search for lower states in our DFT code, 3 runs (231 atoms): 26 to 43 s each on one H200."]}